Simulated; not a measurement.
{"formula": "C16H12Mn3N2O16", "space_group": "P-1", "property": "band gap and magnetic moments under pressure", "method": {"name": "r²SCAN+rVV10, from cells of slightly less and more volume with the shape and atoms relaxed, at 0 K", "program": "dft", "known_error": "In our tests of r²SCAN on nine mostly stiff crystals without moments, the gap's dE/d ln V was on average 1.0 eV from the measured one and its dE/dP 7 meV per GPa, though a soft crystal's error per GPa can be many times that, and those tests say nothing of a magnet's slopes."}, "notes": ["The remaining notes are on the crystal's structure and ground state.", "Without a U, the gap in r²SCAN+rVV10 of a compound with moments on an open d shell can be several times too narrow.", "r²SCAN+rVV10 can choose the wrong magnetic order, or give one to a crystal that really has none."], "structure": {"cell": {"a": 6.324, "b": 8.391, "c": 9.785, "alpha": 109.7, "beta": 96.44, "gamma": 100.55}, "sites": [["N", "2i", 0.3136, 0.146, 0.5526], ["H", "2i", 0.0442, 0.3437, 0.1224], ["H", "2i", 0.1297, 0.7949, 0.6374], ["H", "2i", 0.2084, 0.7244, 0.9277], ["H", "2i", 0.2066, 0.8295, 0.216], ["H", "2i", 0.4476, 0.2462, 0.1197], ["H", "2i", 0.5147, 0.6419, 0.9782], ["Mn", "1a", 0, 0, 0], ["Mn", "2i", 0.4299, 0.4393, 0.6733], ["C", "2i", 0.0839, 0.5947, 0.3442], ["C", "2i", 0.1613, 0.788, 0.4181], ["C", "2i", 0.1753, 0.8692, 0.5691], ["C", "2i", 0.2189, 0.8885, 0.3346], ["C", "2i", 0.255, 0.0484, 0.6316], ["C", "2i", 0.2819, 0.1459, 0.7943], ["C", "2i", 0.2907, 0.0677, 0.4066], ["C", "2i", 0.3492, 0.1851, 0.3238], ["O", "2i", 0.0692, 0.7494, 0.9546], ["O", "2i", 0.0997, 0.4776, 0.6425], ["O", "2i", 0.2123, 0.5183, 0.2701], ["O", "2i", 0.2264, 0.0593, 0.872], ["O", "2i", 0.2882, 0.121, 0.1852], ["O", "2i", 0.3625, 0.3079, 0.8398], ["O", "2i", 0.4581, 0.3377, 0.3994], ["O", "2i", 0.4493, 0.654, 0.887]], "relaxed_in": "r²SCAN+rVV10", "starting_structure": "a measured one from the Crystallography Open Database"}, "values": {"gap_slope_with_pressure_meV_per_GPa": -162, "gap_slope_with_log_volume_eV": 5.17, "least_direct_gap_slope_with_log_volume_eV": 5.13, "log_moment_slope_with_log_volume": 0.01, "hydrostatic_bulk_modulus_GPa": 31.8}, "ground_state": {"method": "r²SCAN+rVV10", "program": "dft", "energy_above_hull_meV_per_atom": 145, "band_gap_eV": 1.08, "magnetic_order": "antiferromagnetic"}, "notes_on_the_results": {"notes": ["With 2% less and more volume (steps of 0.02 in ln V), and the shape and atoms relaxed, in the same magnetic order, the pressure changes by +0.67 and −0.61 GPa, which is a bulk modulus of 31.8 GPa. Each 1% of volume changes a by 0.45%, b by 0.53% and c by 0.16%, and the angles too.", "The r²SCAN+rVV10 gap changes by −100 meV when squeezed and by +107 meV when stretched, so dE/d ln V is 5.17 eV and dE/dP is −162.5 meV per GPa.", "The least direct gap changes by −102 meV when squeezed and by +103 meV when stretched, so its dE/d ln V is 5.13 eV and its dE/dP is −161.1 meV per GPa.", "The integral of the spin density's size, which is 0.30 μB per atom, changes by −0.02% when squeezed and by +0.02% when stretched, so d ln m/d ln V is 0.01."]}, "run_times": {"this_property": ["r²SCAN+rVV10 relaxation in a fixed cell, 11 runs (98 atoms, 48 k-points, spin-polarised): from 78 s (5 steps) to 4.5 min (8 steps) on 16 vCPUs, summing to 26 min.", "r²SCAN+rVV10 single point with band energies, 3 runs (98 atoms, 48 k-points, bands at 53 k-points, spin-polarised): 66 s to 1.8 min each on 16 vCPUs (AMD EPYC), summing to 4.2 min.", "Together these used 8.1 vCPU-hours."]}}